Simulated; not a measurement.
{"formula": "TiTa5Mn4", "space_group": "P4/mmm", "property": "relaxed structure and formation energy", "method": {"name": "r²SCAN", "program": "our DFT code", "known_error": "On alloys and other crystals with few anions or none in our tests, it missed measured formation enthalpies by 0.05 eV per atom and volumes by 1.5% on average. Its competing phases and elements may have used any of our builds. Put on one zero, their energies agreed within 0.13 meV per atom in nine of ten, but about one magnetic run in fifty ended in another state."}, "notes": ["A learned potential took the relaxation's first steps, and DFT finished it. No distortion of lower symmetry was looked for, except any that an order of spins or orbitals brings, so the crystal may be unstable against one.", "The values with spin–orbit coupling rest on a further run, with no atom moved. All the others leave it out. In our tests on six compounds, our DFT code and VASP differed by 0.01 eV per atom on average in the coupling's effect on the formation energy.", "The hull is built from a list of measured and predicted phases of these elements, in the same method. Most of those were relaxed by a learned potential and then loosely by DFT, which in a few left the potential's cell as it was.", "In our tests the cohesive energies of 22 transition metals missed by 0.4 eV per atom on average, and a compound carries its elements' errors in proportion.", "The states at the Fermi level are averaged over about 0.1 eV.", "A label such as Ta1 counts that element's sites, in the structure's order.", "The formation energy is relative to ω-Ti (lower in r²SCAN than its usual form), bcc Ta and antiferromagnetic δ-Mn (lower in r²SCAN than its usual form).", "Our list of phases has no other structure of this formula, so none was compared."], "structure": {"cell": {"a": 3.055, "c": 15.82}, "sites": [["Ti", "1a", 0, 0, 0], ["Ta", "1d", 0.5, 0.5, 0.5], ["Ta", "2h", 0.5, 0.5, 0.1167], ["Ta", "2h", 0.5, 0.5, 0.3079], ["Mn", "2g", 0, 0, 0.2117], ["Mn", "2g", 0, 0, 0.4041]], "relaxed_in": "r²SCAN", "before_relaxation": {"source": "a calculated one from the Alexandria database", "space_group": "P4/mmm", "cell": {"a": 3.072, "c": 15.865}, "sites": [["Ti", "1a", 0, 0, 0], ["Ta", "1d", 0.5, 0.5, 0.5], ["Ta", "2h", 0.5, 0.5, 0.1156], ["Ta", "2h", 0.5, 0.5, 0.3075], ["Mn", "2g", 0, 0, 0.2108], ["Mn", "2g", 0, 0, 0.4038]]}}, "values": {"formation_energy_eV_per_atom": -0.085, "energy_above_hull_meV_per_atom": 24, "cohesive_energy_eV_per_atom": 5.82, "band_gap_eV": 0.0, "states_at_fermi_level_per_eV_per_atom": 0.4, "unenhanced_sommerfeld_coefficient_mJ_per_K2_per_mol_of_atoms": 0.95, "density_g_per_cm3": 13.19, "volume_Å3_per_atom": 14.76, "magnetic_order": "none", "formation_energy_with_spin_orbit_eV_per_atom": -0.101, "band_gap_with_spin_orbit_eV": 0.0, "states_at_fermi_level_with_spin_orbit_per_eV_per_atom": 0.4, "dimensions_of_bonding": 3, "is_polar": false, "nearest_neighbours_Å": {"Ta–Mn": 2.63, "Ti–Ta": 2.84}, "neighbours": {"Ti": "8 Ta at 2.84 Å and 4 Ti at 3.05 Å", "Ta1": "8 Mn at 2.64 Å and 6 Ta (2 at 3.04 and 4 at 3.05 Å)", "Ta2": "4 Mn at 2.63 Å, 4 Ti at 2.84 Å and 5 Ta (1 at 3.03 and 4 at 3.05 Å)", "Ta3": "8 Mn at 2.64 Å and 6 Ta (1 at 3.03, 1 at 3.04 and 4 at 3.05 Å)", "Mn1": "8 Ta (4 at 2.63 and 4 at 2.64 Å) and 5 Mn (1 at 3.04 and 4 at 3.05 Å)", "Mn2": "8 Ta at 2.64 Å and 6 Mn (2 at 3.04 and 4 at 3.05 Å)"}, "shortest_distances_of_other_pairs_Å": {"Ti–Mn": 3.35}, "lowest_mixture_of_other_formulas": [{"formula": "TiTa5Mn6", "space_group": "Cmmm", "share_of_atoms": 0.8, "formation_energy_eV_per_atom": -0.135, "structure_is_from": "Alexandria"}, {"formula": "Ta", "space_group": "P-42_1m", "share_of_atoms": 0.167, "formation_energy_eV_per_atom": -0.01, "lies_below_the_elements_reference": true, "structure_is_from": "the Materials Project"}, {"formula": "Ti", "share_of_atoms": 0.033}], "energy_above_that_mixture_meV_per_atom": 24}, "notes_on_the_results": {"notes": ["No lower state came from starting with parallel or opposed spins."]}, "run_times": {"relaxation_and_ground_state": ["The learned potential PET-OMat, first guess at the structure, which DFT may not use (10 atoms): 9 s on 4 vCPUs (Intel Xeon).", "Our DFT code, r²SCAN single point, 15 runs (10 atoms): from 10 s (256 k-points, light settings) to 35 s (256 k-points, spin-polarised, light settings) on 4 vCPUs (AMD EPYC), summing to 5.6 min.", "Our DFT code, r²SCAN single point, 13 runs (20 atoms, 128 k-points, spin-polarised, light settings): 12 to 17 s each on 16 vCPUs (AMD EPYC), summing to 3.2 min.", "Our DFT code, r²SCAN relaxation, 11 runs (10 atoms): from 8 s (288 k-points, 4 steps) to 39 s (256 k-points, spin-polarised, 7 steps) on 16 vCPUs (AMD EPYC), summing to 4.1 min.", "Our DFT code, r²SCAN single point (10 atoms, 256 k-points, spin-polarised, light settings): 48 s on 4 vCPUs (AMD EPYC).", "Our DFT code, r²SCAN single point with band energies (10 atoms, 324 k-points, bands at 162 k-points): 10 s on 16 vCPUs (AMD EPYC).", "Our DFT code, r²SCAN single point with density of states (10 atoms, 162 k-points, 1,296-point k-mesh for the density of states): 21 s on 4 vCPUs (AMD EPYC).", "Our DFT code, r²SCAN+SOC single point with density of states (10 atoms, 162 k-points, 1,296-point k-mesh for the density of states): 23 s on 16 vCPUs (AMD EPYC).", "Together these used 2.6 vCPU-hours."]}}